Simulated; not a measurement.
{"formula": "Bi4Si3O12", "space_group": "I-43d", "property": "relaxed structure and ground state", "method": {"name": "r²SCAN0", "program": "dft", "in_general": "The crystal is relaxed with density functional theory in a plane-wave PAW code, using r²SCAN0, a hybrid of r²SCAN with a quarter of exact exchange, with spin. DFT starts from a learned potential's guess (PET-MAD or PET-OMat) where that lies near the starting structure, and from the starting structure too where the guess goes far. A few collinear magnetic orders are tried wherever a moment survives, and the relaxation keeps the starting symmetry unless such an order lowers it. All this is at 0 K, for perfectly ordered crystals, without zero-point energy, spin–orbit coupling, a Hubbard U or long-range dispersion forces. Here r²SCAN relaxes each crystal first and searches its magnetic orders. r²SCAN0 then relaxes it again on a coarser k-mesh, and its energy is corrected to the usual mesh by the change that r²SCAN shows between the two. In HSE06, where we tested it, that leaves an error of about 2 meV per atom in an insulator, and up to 20 in a metal. Where both functionals give a crystal no moments and a gap of over 0.15 eV, and r²SCAN shows that the coarser mesh displaces its structure, that is corrected in the same way.", "caveats": ["Spin–orbit coupling, which is left out, may narrow this gap. In our tests on 266 insulators with bismuth, pooled over methods from PBE and r²SCAN to hybrids and G₀W₀, it took 0.45 eV off the gap in the median, and up to 1.7."]}, "structure": {"cell": {"a": 10.271}, "sites": [["Bi", "16c", 0.0855, 0.0855, 0.0855], ["Si", "12a", 0.375, 0, 0.25], ["O", "48e", 0.0373, 0.1168, 0.6902]], "relaxed_in": "r²SCAN0", "starting_structure": "a measured one from the Crystallography Open Database", "before_relaxation": {"space_group": "I-43d", "cell": {"a": 10.287}, "sites": [["Bi", "16c", 0.0849, 0.0849, 0.0849], ["Si", "12a", 0.375, 0, 0.25], ["O", "48e", 0.0389, 0.119, 0.691]]}}, "values": {"volume_Å3_per_atom": 14.26, "density_g_per_cm3": 6.82, "formation_energy_eV_per_atom": -2.17, "band_gap_eV": 6.53, "least_direct_gap_eV": 6.58, "magnetic_order": "none"}, "measured": ["Measured at an unlisted temperature: a = 10.287 Å (Zeitschrift für Kristallographie 212, 48, 1997; COD 9011510). The relaxed volume is 0.5% smaller. In the measured cell, the relaxed fractional coordinates put every atom within 0.03 Å of its measured place."], "notes_on_the_results": {"notes": ["Relaxed Bi₄Si₃O₁₂: space group I-43d, 38 atoms in the primitive cell, 14.26 Å³ per atom, 6.82 g/cm³", "Neighbours: Bi has 6 O (3 at 2.15 and 3 at 2.61 Å) [BiO₃ trigonal pyramid]. Si has 4 O at 1.62 Å [SiO₄ tetrahedron]. O has 1 Si at 1.62 Å and 2 Bi at 2.15 and 2.61 Å. The shortest Bi–Si distance is 3.53 Å and Bi–Bi 3.81 Å.", "Formation energy: −2.170 eV per atom, from rhombohedral Bi (space group R-3m), Si (space group Fd-3m) and O₂ molecules.", "Magnetism: no moments.", "r²SCAN had relaxed the crystal to 14.43 Å³ per atom.", "Band gap (r²SCAN0): 6.53 eV, indirect, from H to a point near k = (0.53, 0, 0). At their nearest, the two edges' k-points lie 0.29 Å⁻¹ apart. The least direct gap is 6.58 eV, at a point near k = (0.81, 0, 0). Spin–orbit coupling, which is left out, may narrow this gap. In our tests on 266 insulators with bismuth, pooled over methods from PBE and r²SCAN to hybrids and G₀W₀, it took 0.45 eV off the gap in the median, and up to 1.7. On this structure r²SCAN's gap is 4.69 eV, and its least direct gap is 4.75 eV. Here k is in the reciprocal axes of the conventional cell."]}, "run_times": {"this_calculation": ["The learned potential PET-MAD, first guess at the structure, which DFT may not use (38 atoms): 10 s on 4 vCPUs (AMD EPYC).", "r²SCAN single point, 2 runs (38 atoms): 21 s (2×2×2 k-mesh) and 58 s (3×3×3 k-mesh, spin-polarised) on 4 vCPUs (Intel Xeon).", "r²SCAN single point, 2 runs (38 atoms, 5×5×5 k-mesh): 13 to 25 s each on 16 vCPUs.", "r²SCAN relaxation (38 atoms, 3×3×3 k-mesh, 6 steps): 14 s on 16 vCPUs (AMD EPYC).", "r²SCAN0 relaxation (38 atoms, 2×2×2 k-mesh, 6 steps): 37 s on 16 vCPUs (AMD EPYC).", "r²SCAN single point with band energies, 3 runs (38 atoms, 3×3×3 k-mesh): from 16 s (bands at 19 k-points) to 30 s (bands at 23 k-points) on 16 vCPUs, summing to 75 s.", "r²SCAN0 single point with band energies (38 atoms, 3×3×3 k-mesh, bands at 3 k-points): 93 s on 16 vCPUs (AMD EPYC).", "Together these used 74 vCPU-minutes."]}}